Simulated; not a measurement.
{"formula": "SrSi7P10", "space_group": "P1", "property": "Seebeck coefficient against doping and temperature", "of": {"carriers": "holes"}, "method": {"name": "Boltzmann equation at a constant relaxation time, on HSE06's bands with spin–orbit coupling, as our own script fitted them to its levels and r²SCAN's", "program": "The DFT code and BoltzTraP2 26.3.1", "known_error": "In our tests on 16 doped crystals with gaps under 1 eV in r²SCAN, it missed 66 measured coefficients by 20 μV/K in the median, and nine in ten by under 70."}, "notes": ["BoltzTraP2 interpolated the bands from 443 k-points that symmetry leaves distinct, and misses further points near the edges by about 1 meV.", "Each mass is that of one parabolic band with as many holes and the same conductivity or Seebeck coefficient.", "The values without an axis are for grains of all orientations side by side. In so low a symmetry the axes are the conductivity's principal ones, which are found anew at each doping and temperature.", "While one sign of carrier conducts, the coefficient depends on how the relaxation time changes with energy, and not on its length. The second set of values has scattering in proportion to the density of states, which in doped crystals missed measurements by more, nearly always falling short, and sometimes had the wrong sign.", "The highest power factor is sought among the dopings of 10¹⁷ to 10²¹ per cm³ that give the coefficient the carriers' own sign, and leave the Fermi level within 0.5 eV of the gap.", "Doping only moves the Fermi level in the static crystal's bands, which is crude at 10²¹ per cm³. Phonon drag and polarons are left out, and whether the crystal can be so doped or so heated isn't calculated."], "caution": "Some of these results are doubtful; see the notes after them.", "values": {"net_doping_per_cm3": [1e+18, 1e+19, 1e+20, 1e+21], "seebeck_coefficient_microvolt_per_K": {"300 K": [584, 387, 198, 46], "600 K": [663, 465, 268, 82], "900 K": [689, 500, 302, 106]}, "seebeck_coefficient_with_scattering_by_density_of_states_microvolt_per_K": {"300 K": [529, 331, 141, 14], "600 K": [611, 412, 217, 45], "900 K": [614, 458, 262, 75]}, "seebeck_coefficient_by_axis_microvolt_per_K": {"best conducting": {"300 K": [576, 378, 188, 28], "600 K": [646, 448, 251, 59], "900 K": [671, 482, 283, 85]}, "second": {"300 K": [595, 398, 214, 67], "600 K": [688, 490, 294, 105], "900 K": [715, 522, 324, 124]}, "third": {"300 K": [608, 409, 208, 56], "600 K": [671, 473, 276, 92], "900 K": [682, 510, 313, 118]}}, "conductivity_over_relaxation_time_1e18_per_ohm_m_s": {"300 K": [0.023, 0.23, 2.2, 15], "600 K": [0.017, 0.17, 1.7, 12], "900 K": [0.013, 0.13, 1.3, 9.6]}, "conductivity_over_relaxation_time_by_axis_1e18_per_ohm_m_s": {"best conducting": {"300 K": [0.044, 0.43, 4.1, 23], "600 K": [0.03, 0.3, 2.8, 17], "900 K": [0.021, 0.2, 2.0, 13]}, "second": {"300 K": [0.02, 0.2, 2.0, 18], "600 K": [0.018, 0.18, 1.8, 15], "900 K": [0.015, 0.15, 1.5, 13]}, "third": {"300 K": [0.006, 0.06, 0.6, 4.0], "600 K": [0.005, 0.05, 0.48, 3.5], "900 K": [0.004, 0.04, 0.38, 3.0]}}, "undoped_seebeck_coefficient_microvolt_per_K": {"900 K": -576}, "undoped_seebeck_coefficient_with_scattering_by_density_of_states_microvolt_per_K": {"900 K": -737}, "undoped_seebeck_coefficient_by_axis_microvolt_per_K": {"best conducting": {"900 K": -552}, "second": {"900 K": -629}, "third": {"900 K": -566}}, "undoped_conductivity_over_relaxation_time_1e18_per_ohm_m_s": {"900 K": 0.0024}, "undoped_conductivity_over_relaxation_time_by_axis_1e18_per_ohm_m_s": {"best conducting": {"900 K": 0.0036}, "second": {"900 K": 0.0019}, "third": {"900 K": 0.0018}}, "undoped_carriers_of_each_sign_per_cm3": {"900 K": 3.3e+16}, "fermi_level_below_the_valence_band_top_eV": {"300 K": [-0.12, -0.06, 0.01, 0.14], "600 K": [-0.29, -0.17, -0.05, 0.12], "900 K": [-0.49, -0.31, -0.13, 0.09]}, "conductivity_mass_in_electron_masses": {"300 K": [1.2, 1.2, 1.3, 1.9], "600 K": [1.6, 1.6, 1.7, 2.3], "900 K": [2.1, 2.1, 2.2, 2.9]}, "seebeck_mass_in_electron_masses": {"300 K": [2.0, 2.0, 2.0, 1.5], "600 K": [1.9, 1.9, 1.8, 1.4], "900 K": [1.6, 1.6, 1.6, 1.3]}, "highest_power_factor_over_relaxation_time_1e10_W_per_m_K2_s": {"300 K": 9.2, "600 K": 15, "900 K": 16}, "doping_at_that_power_factor_per_cm3": {"300 K": 2e+20, "600 K": 3e+20, "900 K": 4e+20}, "seebeck_coefficient_at_that_power_factor_microvolt_per_K": {"300 K": 153, "600 K": 182, "900 K": 190}, "gap_of_these_bands_eV": 1.36}, "structure": {"cell": {"a": 6.185, "b": 8.095, "c": 8.193, "alpha": 106.77, "beta": 99.14, "gamma": 105.19}, "sites": [["Sr", "1a", -0.0001, 0.0031, 0.0009], ["Si", "1a", 0.0431, 0.8233, 0.4481], ["Si", "1a", 0.2342, 0.5837, 0.0865], ["Si", "1a", 0.4197, 0.2963, 0.7406], ["Si", "1a", 0.4875, 0.6384, 0.5226], ["Si", "1a", 0.5702, 0.0096, 0.363], ["Si", "1a", 0.6662, 0.3803, 0.1713], ["Si", "1a", 0.9501, 0.4617, 0.6196], ["P", "1a", 0.1027, 0.3513, 0.8182], ["P", "1a", 0.2136, 0.7252, 0.6468], ["P", "1a", 0.28, 0.092, 0.4569], ["P", "1a", 0.3508, 0.4269, 0.2509], ["P", "1a", 0.443, 0.8462, 0.081], ["P", "1a", 0.5452, 0.1608, 0.9139], ["P", "1a", 0.6722, 0.5546, 0.7285], ["P", "1a", 0.7579, 0.9046, 0.5586], ["P", "1a", 0.8392, 0.2518, 0.3473], ["P", "1a", 0.9161, 0.6389, 0.1644]], "relaxed_in": "r²SCAN", "starting_structure": "a calculated one from the Open Quantum Materials Database"}, "ground_state": {"method": "r²SCAN", "program": "dft", "energy_above_hull_meV_per_atom": 0, "magnetic_order": "none"}, "notes_on_the_results": {"notes": ["The bands are r²SCAN's, corrected by a fit to HSE06's own levels at 47 k-points. Near the edges the fit misses a point that is left out of it by about 2 meV, on average.", "The bands have a gap of 1.36 eV, against a gap of 1.00 eV in r²SCAN with spin–orbit coupling.", "Within 0.3 eV of their top, the valence bands have maxima at the zone-boundary point k = (0.5, −0.5, 0.5) (one valley) and at the zone-boundary point k = (0.5, 0, 0) (one valley, 0.06 eV lower). Here k is in the reciprocal axes of the conventional cell. Valleys with a barrier of under 15 meV between them count as one.", "At 900 K and light doping, the undoped crystal's own electrons and holes shrink the second set's values, which then hang on the gap.", "The undoped values hang on the gap, and the coefficient above all on the assumption that electrons and holes have the same relaxation time. At 900 K they hold only for a perfect crystal, since a real one's defects can outnumber so few carriers. At 300 and 600 K the gap is too wide for the sums to give them.", "The remaining notes are on the crystal's structure and ground state.", "At its size, the gap in r²SCAN is typically 20 to 40% too narrow, by our tests, and can be under half the real one."]}, "run_times": {"this_property": ["r²SCAN+SOC single point with band energies, 7 runs (18 atoms, 36 k-points): from 21 s (bands at 7 k-points) to 1.8 min (bands at 119 k-points) on 16 vCPUs (AMD EPYC), summing to 7.5 min.", "Gaussian-process model of a hybrid's correction to the bands, 3 runs: 4 to 5 s each on 4 vCPUs (Intel Xeon), summing to 13 s.", "HSE06+SOC single point with band energies, 2 runs (18 atoms, 12 k-points, light settings): 2.9 min (bands at 18 k-points) and 4.2 min (bands at 22 k-points) on 16 vCPUs (AMD EPYC).", "BoltzTraP2, band interpolation and Boltzmann transport (18 atoms, 20 bands, 443 irreducible k-points): 7 s on 4 vCPUs (Intel Xeon).", "BoltzTraP2, band interpolation and search for valleys (18 atoms, 20 bands, 443 irreducible k-points): 4 s on 4 vCPUs (Intel Xeon).", "Together these used 3.9 vCPU-hours."]}}